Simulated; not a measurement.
{"formula": "AgAlS2", "space_group": "I-42d", "property": "relaxed structure and ground state", "method": {"name": "rev-vdW-DF2", "program": "VASP 6.6.1", "in_general": "The crystal is relaxed with density functional theory in VASP, a plane-wave PAW code, using rev-vdW-DF2, a nonlocal van der Waals functional, with spin. DFT starts from a learned potential's guess (PET-MAD or PET-OMat) where that lies near the starting structure, and from the starting structure too where the guess goes far. A few collinear magnetic orders are tried wherever a moment survives, and the relaxation keeps the starting symmetry unless such an order lowers it. All this is at 0 K, for perfectly ordered crystals, without zero-point energy, spin–orbit coupling or a Hubbard U. VASP gives the energies, forces and stresses, and our own optimiser moves the atoms and the cell, with the stress corrected for the finite cutoff."}, "structure": {"cell": {"a": 5.717, "c": 10.396}, "sites": [["Ag", "4a", 0, 0, 0], ["Al", "4b", 0, 0, 0.5], ["S", "8d", 0.2921, 0.25, 0.125]], "relaxed_in": "rev-vdW-DF2", "starting_structure": "a measured one from the Crystallography Open Database", "before_relaxation": {"space_group": "I-42d", "cell": {"a": 5.695, "c": 10.26}, "sites": [["Ag", "4a", 0, 0, 0], ["Al", "4b", 0, 0, 0.5], ["S", "8d", 0.3, 0.25, 0.125]]}}, "values": {"volume_Å3_per_atom": 21.24, "density_g_per_cm3": 3.89, "formation_energy_eV_per_atom": -0.811, "band_gap_eV": 1.86, "least_direct_gap_eV": 1.86, "magnetic_order": "none"}, "measured": ["Measured at an unlisted temperature: a = 5.695 Å and c = 10.260 Å (Hahn et al., Zeitschrift für anorganische und allgemeine Chemie, 1953; COD 1509153). The relaxed volume is 2.1% larger. In the measured cell, the relaxed fractional coordinates put every atom within 0.05 Å of its measured place."], "notes_on_the_results": {"notes": ["Relaxed AgAlS₂: space group I-42d, 8 atoms in the primitive cell, 21.24 Å³ per atom, 3.89 g/cm³", "Neighbours: Ag has 4 S at 2.55 Å [AgS₄ tetrahedron, angles 105 to 119°]. Al has 4 S at 2.27 Å [AlS₄ tetrahedron]. S has 2 Al at 2.27 Å (117° apart) and 2 Ag at 2.55 Å. The shortest Ag–Ag distance is 3.86 Å, Ag–Al 3.86 Å and Al–Al 3.86 Å.", "Formation energy: −0.811 eV per atom, from fcc Ag (space group Fm-3m), fcc Al (space group Fm-3m) and orthorhombic S₈ (space group Fddd).", "Magnetism: no moments survive from a start with parallel spins.", "Band gap (rev-vdW-DF2): 1.86 eV, direct, at Γ."]}, "run_times": {"this_calculation": ["VASP, rev-vdW-DF2 single point, 2 runs (8 atoms): 30 s (32 k-points, spin-polarised, light settings) and 40 s (147 k-points) on 16 vCPUs.", "The learned potential PET-OMat, finite-difference Hessian to precondition DFT's relaxation (8 atoms): 12 s on 4 vCPUs (AMD EPYC).", "VASP, rev-vdW-DF2 relaxation (8 atoms, 32 k-points, 3 steps): 69 s on 16 vCPUs (AMD EPYC).", "VASP, rev-vdW-DF2 single point with band energies (8 atoms, 75 k-points, bands at 51 k-points): 81 s on 16 vCPUs (AMD EPYC).", "Together these used 59 vCPU-minutes."]}}